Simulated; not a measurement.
{"formula": "Na3MnNp2Te6", "space_group": "C2/m", "property": "magnetic ground state among collinear orders", "method": {"name": "r²SCAN+rVV10", "program": "dft", "known_error": "On compounds of Ce, Yb and the actinides in our tests, it told rightly whether a magnet has a net moment or is an antiferromagnet in 29 of 41, and gave moments to 30 of 43 that have no magnetic order."}, "notes": ["The moments are spins alone, and a site's is that within a sphere whose radius is about 0.4 of its atom's shortest bond.", "A label such as Te1 counts that element's sites, in the structure's order.", "The values with spin–orbit coupling rest on a further run, with no atom moved and the spins started along c. All the others leave it out. A small change in an actinide's spin doesn't show that the coupling matters little.", "The polarisation is averaged over about 0.1 eV.", "A partly filled 5f shell has several states in r²SCAN, and a calculation can end in one that is up to 0.1 eV per atom above the lowest, with another gap and another ranking of the magnetic orders. In our tests, r²SCAN's volumes for metals with moments on uranium, plutonium or americium ran from 6% too small to 15% too large.", "The moments on neptunium are the spins alone, without the orbital moment, which opposes the spin and is usually as large or larger. The real moments on neptunium, and their order, may be quite different, and in many such metals they vanish.", "r²SCAN+rVV10 can give a metal moments that are too large, or that the real one lacks, and can choose the wrong order."], "caution": "Some of these results are doubtful; see the notes after them.", "structure": {"cell": {"a": 7.588, "b": 13.172, "c": 7.811, "beta": 108.98}, "sites": [["Na", "2a", 0, 0, 0], ["Na", "4g", 0, 0.3287, 0], ["Mn", "2d", 0, 0.5, 0.5], ["Np", "4h", 0, 0.166, 0.5], ["Te", "4i", 0.2589, 0, 0.7322], ["Te", "8j", 0.2366, 0.3401, 0.7316]], "relaxed_in": "r²SCAN+rVV10", "starting_structure": "a calculated one from the Alexandria database"}, "values": {"magnetic_order": "ferromagnetic", "kind_of_order_is_decided_in_this_method": false, "net_moment_μB_per_formula_unit": 12.0, "magnetisation_T": 0.38, "site_moments_μB": {"Mn": 4.49, "Np": 3.67, "Te1": -0.07, "Te2": -0.07}, "spin_polarisation_at_fermi_level_percent": 100, "whole_band_gap_of_the_insulating_spin_eV": 2.01, "with_spin_orbit": {"sizes_of_spin_moments_μB": {"Mn": 4.5, "Np": 3.47}, "net_spin_moment_μB_per_formula_unit": 11.77}, "without_it_on_the_same_k_points": {"sizes_of_spin_moments_μB": {"Mn": 4.49, "Np": 3.67}, "net_spin_moment_μB_per_formula_unit": 12.0}, "list_of_orders": [{"order": "parallel spins", "energy_meV_per_magnetic_atom": 0}, {"order": "spins opposed in none of the Np–Np pairs at 4.37 Å, none of the Mn–Np pairs at 4.38 Å, none at 4.40 Å and half at 7.81 Å", "energy_meV_per_magnetic_atom": 0.9}, {"order": "spins opposed in none of the Np–Np pairs at 4.37 Å, none of the Mn–Np pairs at 4.38 Å, none at 4.40 Å and all at 7.81 Å", "energy_meV_per_magnetic_atom": 1.7}, {"order": "spins opposed in all of the Np–Np pairs at 4.37 Å, half of the Mn–Np pairs at 4.38 Å, all at 4.40 Å and half at 7.81 Å", "energy_meV_per_magnetic_atom": 39}, {"order": "Mn opposed to Np (spins opposed in none of the Np–Np pairs at 4.37 Å, all of the Mn–Np pairs at 4.38 Å, all at 4.40 Å and all at 7.81 Å)", "energy_meV_per_magnetic_atom": 46}]}, "ground_state": {"method": "r²SCAN+rVV10", "program": "dft", "energy_above_hull_meV_per_atom": 28}, "notes_on_the_results": {"notes": ["By their coarse meshes of k-points, the list's energies can be several meV off.", "The magnetic order is undecided, since the lowest states are too close to rank with confidence. One of them has opposed spins and no net moment, and the values are for another.", "This is the lowest state found from 12 collinear starts. The list's distances and energies, per Mn or Np atom, are from rougher runs with fewer k-points, on the structure relaxed from parallel spins. With the full k-points, and relaxed only where that promised a gain, the best other state of short period (spins opposed in none of the Np–Np pairs at 4.37 Å, none of Mn–Np at 4.38 Å, none at 4.40 Å and all at 7.81 Å) lies 1.5 meV per Mn or Np atom higher. An order that turns over less often, as with two layers up and two down, or unevenly, as with one spin in four, lies closer to parallel spins, at +0.7 meV per Mn or Np atom with the full k-points, but isn't counted as the best other state. The list leaves out further states, from +36 up.", "The ground state's Fermi level lies about 0.5 eV below a gap of about 0.7 eV, with 1 hole between them for every 12 atoms. It is a half-metal, with its gap in the minority spin. DFT can miss strong correlation in the 5f bands of neptunium, so the real states at the Fermi level may be quite different."]}}